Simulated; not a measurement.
{"material": "amorphous Ta₂O₅", "defect": "Ti in place of Ta", "method": "These results are calculated by density functional theory, in the hybrid HSE06 unless a key names another functional. The film is modelled by 6 periodic cells, with no surface, which were chosen from 8 for a low energy and a wide gap. First the learned potential PET-MAD-S 1.6 quenched them from the melt at about 70 K/ps, with springs to keep hot anions from pairing. r²SCAN then aged each by keeping whichever of over 100 local disturbances lowered it, and r²SCAN+rVV10 relaxed it to zero stress. Plain r²SCAN then relaxed its atoms once more. Each site is a random Ta atom of a cell. The film only relaxes about the defect, and isn't melted or annealed with it, so an impurity that was there during growth may be bonded otherwise. Our plane-wave PAW DFT code relaxed each charge at fixed volume and spin, first in r²SCAN (500 eV) from distorted starts and from the neighbouring charges' structures, and then in HSE06 (450 eV) from the best of those, at Γ. Spin–orbit coupling and zero-point motion are left out. Charged cells have Kumagai and Oba's correction, and vertical levels that of Gake et al., both in our own code, with the film's dielectric constants from perturbation theory in r²SCAN, at Γ in one to three of its cells.", "known_error": "In our tests, mostly on vacancies, H and main-group guests in oxides and nitrides, a site's thermodynamic level in HSE06 moved by 0.05 eV in VASP at the same structures (root mean square), by 0.2 in a cell four times as large, and by 0.2 with 60% more starts, which moved a mean of six sites by 0.1. Most hardly moved, and a few by 1 eV or more. Those starts moved HSE06's vertical levels by 0.4 eV, and formation energies in both HSE06 and r²SCAN by 0.2, apart from two sites in Si₃N₄. Where we compared them, HSE06's gaps of such cells lay from about 1.5 eV under measured ones (SiO₂ and AlN) to about 1 over (Nb₂O₅), so whether a level near an edge is in a real film's gap isn't settled.", "check_against_measurements": "In HSE06, eleven vertical levels in amorphous oxides were 0.9 eV from measured absorption, photoemission and detrapping energies (root mean square), which misses our bar of 0.6, though an absorption also has the attraction that these leave out. The error in a change was 1.2 eV, against 2.1 for predicting none. HSE06's thermodynamic levels in two silicate glasses failed against redox potentials in melts: under 80% of pairs were in order, and changes were worse than predicting none. A melt compensates each charge and these cells don't, and the errors follow the defect's charge, by about 1 eV for each unit.", "definitions": "A level is the Fermi level at which two relaxed charges are equal in energy, whatever barrier lies between them. A vertical level keeps the atoms of its first charge, and has no attraction between electron and hole. Each method's edges are its own highest filled and lowest empty levels of the same cell with nothing added. They can be tail states, and they and the film's own traps can lie on the miscoordinated atoms that a fast quench leaves. U is the level at which a charge gains an electron less that at which it loses one. It is given only at sites where every carrier is on or beside the defect, and the spin on the Ti changes in both steps with no bond between anions made or broken, so its mean needn't be the difference of the mean levels. A carrier counts as spread if under about half of it lies in a sphere of 15 atoms' volume. So small a cell can't hold a shallow, hydrogen-like state. A state with no unpaired electron is spin-restricted. Each method has its own state of each charge, which is the lowest that it found, except that one with a spread carrier has to be 0.7 eV lower to count, and one with a carrier trapped elsewhere 0.5 eV. Charges that weren't tried can be lower, as the film itself can trap further carriers. A bond is any contact within 0.45 Å of the covalent radii's sum that no third atom bridges at over 80°. Formation energies have the Fermi level at the method's own valence edge, and exchange atoms with ω-Ti and bcc Ta. They leave out what the glass itself gained, where undoing the defect shows a gain. If the Ti held all the change, its formal valence would be the charge plus 5. An atom's spin or share is that in its Voronoi cell.", "charges_tried": ["0", "−1", "−2", "−3"], "site": "6 of 6", "place_angstrom": [3.45, 10.6, 8.03], "bonds_of_the_Ta_that_was_there_in_r2scan": "O at 1.81, O at 1.87, O at 1.92, O at 1.98, O at 2.05, O at 2.59 Å", "the_host_cells_atoms_by_number_of_bonds_in_r2scan": {"O": {"2": 54, "3": 21}, "Ta": {"4": 1, "5": 9, "6": 18, "7": 2}}, "structure_before_relaxing_made_from_the_r2scan_host": {"lattice_angstrom": [[11.771, -0.259, -0.158], [-0.258, 11.714, 0.072], [-0.147, 0.063, 10.835]], "positions_angstrom": {"O1": [6.88, 5.65, 2.78], "O2": [3.8, 0.93, 8.19], "O3": [10.75, 1.14, 3.87], "O4": [6.19, 8.53, 7.12], "O5": [8.62, 11.17, 3.33], "O6": [0.07, 5.25, 7.31], "O7": [11.25, 5.93, 4.68], "O8": [5.7, 2.17, 9.89], "O9": [7.59, 6.25, 7.73], "O10": [4.79, 5.9, 7.98], "O11": [0.36, 3.97, 9.86], "O12": [8.88, 4.71, 0.42], "O13": [8.34, 9.63, 6.53], "O14": [4.68, 4.22, 3.54], "O15": [10.03, 8.7, 3.91], "O16": [6.92, 3.32, 1.42], "O17": [3.72, 3.0, 0.75], "O18": [0.02, 7.33, 10.18], "O19": [7.99, 8.76, 2.0], "O20": [2.47, 4.02, 6.28], "O21": [2.38, 10.32, 9.46], "O22": [5.54, 10.63, 3.24], "O23": [1.29, 1.76, 7.26], "O24": [2.24, 11.01, 6.67], "O25": [1.93, 5.25, 3.95], "O26": [4.18, 1.75, 5.39], "O27": [5.2, 10.63, 8.81], "O28": [0.22, 9.36, 5.98], "O29": [8.71, 3.28, 3.51], "O30": [5.91, 9.42, 0.52], "O31": [2.63, 3.12, 8.89], "O32": [11.24, 0.87, 9.79], "O33": [4.19, 6.58, 5.5], "O34": [7.0, 7.18, 4.82], "O35": [10.67, 11.43, 1.7], "O36": [6.95, 1.12, 4.34], "O37": [3.32, 9.97, 1.47], "O38": [2.08, 2.46, 3.25], "O39": [4.24, 0.28, 0.14], "O40": [1.94, 1.11, 10.06], "O41": [7.75, 3.27, 7.35], "O42": [1.88, 0.48, 1.67], "O43": [-0.07, 3.37, 5.35], "O44": [5.27, 11.01, 6.23], "O45": [9.28, 1.61, 5.73], "O46": [8.77, 1.92, 9.84], "O47": [9.37, 9.86, 0.3], "O48": [9.12, 7.62, 10.1], "O49": [10.74, 8.2, 1.55], "O50": [4.25, 6.86, 3.08], "O51": [7.81, 0.35, 7.66], "O52": [9.7, 5.87, 2.59], "O53": [6.9, 6.97, 10.6], "O54": [10.74, 9.3, 8.57], "O55": [1.86, 6.74, 6.01], "O56": [1.03, 7.52, 3.08], "O57": [8.87, 1.57, 1.63], "O58": [0.51, 10.06, 0.28], "O59": [6.21, 4.84, 5.71], "O60": [0.43, 10.75, 3.52], "O61": [9.99, 5.4, 8.98], "O62": [2.64, 8.86, 4.65], "O63": [4.86, 3.24, 7.58], "O64": [4.79, 1.31, 2.74], "O65": [1.16, 0.84, 4.98], "O66": [9.68, 7.58, 6.49], "O67": [11.65, 2.16, 1.5], "O68": [6.76, 0.35, 0.83], "O69": [10.55, 11.29, 6.5], "O70": [6.91, 4.48, 9.39], "O71": [3.49, 8.67, 7.61], "O72": [2.02, 6.32, 8.67], "O73": [3.15, 11.3, 4.21], "O74": [10.78, 2.15, 7.67], "O75": [7.52, 9.66, 9.23], "Ta76": [7.51, 8.73, 10.9], "Ta77": [8.28, 4.61, 2.24], "Ta78": [7.33, 2.0, 0.21], "Ta79": [5.55, 5.86, 4.2], "Ta80": [9.51, 9.79, 2.37], "Ta81": [8.82, 1.89, 7.7], "Ta82": [6.67, 10.31, 7.66], "Ta83": [0.74, 2.27, 9.05], "Ta84": [7.74, 7.66, 6.42], "Ta85": [3.79, 2.84, 2.63], "Ta86": [1.61, 10.39, 4.97], "Ta87": [8.26, 5.8, 9.72], "Ta88": [5.14, 0.19, 4.53], "Ta89": [2.67, 7.04, 4.08], "Ta90": [10.46, 1.18, 0.57], "Ta91": [0.7, 1.01, 3.05], "Ta92": [11.39, 1.3, 5.82], "Ta93": [3.27, 2.45, 6.86], "Ta94": [0.82, 4.99, 5.5], "Ta95": [3.26, 6.86, 7.36], "Ta96": [0.15, 5.69, 9.08], "Ta97": [8.71, 1.35, 3.82], "Ta98": [10.39, 9.36, 6.75], "Ta99": [3.81, 2.0, 9.96], "Ta100": [5.1, 10.8, 1.44], "Ta101": [10.8, 8.6, 10.43], "Ta102": [10.94, 7.14, 3.25], "Ta103": [6.14, 4.61, 7.6], "Ta104": [2.13, 10.98, 0.42], "Ti105": [3.45, 10.6, 8.03]}}, "gap_in_hse06_ev": 4.88, "gap_in_r2scan_ev": 3.79, "levels": [{"charges": "0/−1", "above_valence_edge_in_hse06_ev": 0.87, "below_conduction_edge_in_hse06_ev": 4.01, "above_valence_edge_in_r2scan_ev": 0.23, "notes_on_hse06": ["Here the spin changes on the atoms beside the Ti, and hardly on the Ti itself."]}, {"charges": "−1/−2", "above_valence_edge_in_hse06_ev": 4.8, "below_conduction_edge_in_hse06_ev": 0.07, "above_valence_edge_in_r2scan_ev": 3.84}, {"charges": "−2/−3", "above_valence_edge_in_hse06_ev": 4.79, "below_conduction_edge_in_hse06_ev": 0.09, "above_valence_edge_in_r2scan_ev": 3.99, "notes_on_hse06": ["Here a carrier lies mainly on the film's atoms beyond the defect's first neighbours at charge −3, in a trap that the film has anyway or that the defect made."]}, {"charges": "−1/−3", "above_valence_edge_in_hse06_ev": 4.8, "below_conduction_edge_in_hse06_ev": 0.08, "above_valence_edge_in_r2scan_ev": 3.92, "notes_on_hse06": ["Here a carrier lies mainly on the film's atoms beyond the defect's first neighbours at charge −3, in a trap that the film has anyway or that the defect made."]}], "vertical_levels": [{"from_charge": "0", "to_charge": "−1", "above_valence_edge_in_hse06_ev": 2.54, "below_conduction_edge_in_hse06_ev": 2.34}, {"from_charge": "−2", "to_charge": "−1", "above_valence_edge_in_hse06_ev": 3.69, "below_conduction_edge_in_hse06_ev": 1.19}], "states_in_hse06": [{"charge": "0", "unpaired_electrons": 1, "carriers": "on or beside the defect", "lowest_of_the_charges_tried_at_fermi_levels": "below 0.87 eV", "formation_energy_in_r2scan_ev": 2.03, "bonds_of_the_added_Ti": "O at 1.71, O at 1.81, O at 1.91, O at 1.98, O at 2.08 Å", "atoms_with_most_spin": [{"atom": "O24", "spin": 0.81, "from_the_added_atom_angstrom": 2.0, "bonds": "Ti at 1.98, Ta at 2.03 Å"}, {"atom": "O28", "spin": 0.12, "from_the_added_atom_angstrom": 3.9, "bonds": "Ta at 1.90, Ta at 1.98 Å"}], "other_minima": [{"uncorrected_energy_over_this_in_hse06_ev": -0.36, "unpaired_electrons": 1, "carriers": "some trapped elsewhere in the film"}, {"uncorrected_energy_over_this_in_hse06_ev": 0.47, "unpaired_electrons": 1}], "unpaired_electrons_tried_in_either_method": [1], "starts": {"HSE06": 4, "r²SCAN": 9}, "largest_force_ev_per_angstrom": 0.035, "relaxed_positions_of_atoms_that_moved_over_0.15_angstrom": {"O21": [2.48, 10.15, 9.57], "O24": [1.9, 10.92, 6.92], "O27": [5.12, 10.59, 8.69], "O36": [6.99, 1.26, 4.24], "O44": [5.68, 11.15, 6.13], "O51": [7.91, 0.33, 7.78], "O62": [2.54, 8.84, 4.53], "O73": [3.25, 11.25, 4.68], "Ti105": [3.39, 10.5, 8.17]}}, {"charge": "−1", "unpaired_electrons": 0, "lowest_of_the_charges_tried_at_fermi_levels": "above 0.87 eV and below 4.80 eV", "formation_energy_in_r2scan_ev": 2.26, "correction_included_in_hse06_ev": 0.15, "bonds_of_the_added_Ti": "O at 1.73, O at 1.79, O at 1.85, O at 1.94, O at 2.14 Å", "unpaired_electrons_tried_in_either_method": [0], "starts": {"HSE06": 1, "r²SCAN": 7}, "largest_force_ev_per_angstrom": 0.03, "relaxed_positions_of_atoms_that_moved_over_0.15_angstrom": {"O27": [5.11, 10.64, 8.63], "O36": [6.98, 1.19, 4.21], "O44": [5.58, 11.04, 6.0]}}, {"charge": "−2", "unpaired_electrons": 1, "carriers": "on or beside the defect", "formation_energy_in_r2scan_ev": 6.1, "correction_included_in_hse06_ev": 0.43, "bonds_of_the_added_Ti": "O at 1.85, O at 1.87, O at 1.92, O at 2.03, O at 2.18 Å", "atoms_with_most_spin": [{"atom": "Ti105", "spin": 0.82}], "unpaired_electrons_tried_in_either_method": [1], "starts": {"HSE06": 2, "r²SCAN": 7}, "largest_force_ev_per_angstrom": 0.058, "relaxed_positions_of_atoms_that_moved_over_0.15_angstrom": {"O44": [5.47, 11.06, 6.09]}}, {"charge": "−3", "unpaired_electrons": 2, "carriers": "some trapped elsewhere in the film", "lowest_of_the_charges_tried_at_fermi_levels": "above 4.80 eV", "formation_energy_in_r2scan_ev": 10.1, "correction_included_in_hse06_ev": 0.69, "bonds_of_the_added_Ti": "O at 1.85, O at 1.87, O at 1.92, O at 2.03, O at 2.18 Å", "atoms_with_most_spin": [{"atom": "Ti105", "spin": 0.82}, {"atom": "Ta97", "spin": 0.52, "from_the_added_atom_angstrom": 6.9, "bonds": "O at 1.85, O at 2.02, O at 2.02, O at 2.09, O at 2.11, O at 2.13 Å"}], "other_minima": [{"uncorrected_energy_over_this_in_hse06_ev": 0.11, "unpaired_electrons": 2}, {"uncorrected_energy_over_this_in_hse06_ev": 0.36, "unpaired_electrons": 0, "carriers": "some spread over the cell"}], "unpaired_electrons_tried_in_either_method": [0, 2], "starts": {"HSE06": 4, "r²SCAN": 11}, "largest_force_ev_per_angstrom": 0.031, "relaxed_positions_of_atoms_that_moved_over_0.15_angstrom": {"O44": [5.41, 11.05, 6.14]}}]}